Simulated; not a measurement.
{"formula": "RbK2PuI8", "space_group": "P-1", "property": "Bader charges", "method": {"name": "r²SCAN+U (U = 1 eV on Pu), with Bader's analysis of the density", "program": "our DFT code", "known_error": "In our tests on over 100 crystals, our DFT code's and VASP's mean charges of an element differed by 0.01 e in the median, and by about 0.3 e at most, in perchlorates, where our DFT code's match a calculation with all the electrons."}, "notes": ["Sites are numbered by element in the order of the structure's list, and are given only where an element's atoms differ by 0.05 e or more.", "A Bader charge is not an oxidation state: in a salt it's usually smaller, and in an alloy it also counts how the atoms share the space.", "Our own script averages the atoms' charges, and gives any maximum of the density on a bond between two like atoms of a non-metal or metalloid to those atoms.", "Electrons between the atoms, as in an electride, count as an atom's unless the density has a maximum there.", "The values leave out spin–orbit coupling.", "The remaining notes are on the crystal's structure and ground state.", "r²SCAN+U can choose the wrong magnetic order, or give one to a crystal that really has none."], "caution": "The crystal's structure or ground state is in some doubt; see the notes after the results.", "structure": {"cell": {"a": 6.488, "b": 8.319, "c": 10.265, "alpha": 89.64, "beta": 72.1, "gamma": 88.04}, "sites": [["Rb", "1a", 0, 0, 0], ["K", "2i", 0.3566, 0.5276, 0.3247], ["Pu", "1f", 0.5, 0, 0.5], ["I", "2i", 0.1774, 0.2732, 0.6207], ["I", "2i", 0.1823, 0.7554, 0.6507], ["I", "2i", 0.2469, 0.4993, 0.0032], ["I", "2i", 0.4006, 0.9718, 0.2294]], "relaxed_in": "r²SCAN+U (U = 1 eV on Pu)", "starting_structure": "a calculated one from the Alexandria database"}, "values": {"mean_charges_e": {"Rb": 0.88, "K": 0.85, "Pu": 1.86, "I": -0.56}, "charges_of_unlike_sites_e": {"I1": -0.65, "I2": -0.63, "I3": -0.3, "I4": -0.64}, "mean_basin_volumes_Å3": {"Rb": 34.2, "K": 23.3, "Pu": 21.5, "I": 52.9}}, "ground_state": {"method": "r²SCAN+U", "program": "our DFT code", "energy_above_hull_meV_per_atom": 58, "magnetic_order": "antiferromagnetic", "kind_of_order_is_decided_in_this_method": false}, "notes_on_the_results": {"notes": ["The remaining notes are on the crystal's structure and ground state.", "The ground state's moments on plutonium are the spins alone, without the orbital moments that spin–orbit coupling brings. The real moments on plutonium, and their order, may be quite different, or they may vanish.", "The magnetic order is undecided, since the lowest states are too close to rank with confidence.", "The crystal comes out as a metal with its U, which suits insulators: a U favours moments, and an order of charges or orbitals that would open a gap can be missed."]}, "run_times": {"this_property": ["Our DFT code, r²SCAN+U single point with Bader charges (24 atoms, 112 k-points, spin-polarised): 9.6 min on 32 vCPUs (Intel Xeon)."]}}